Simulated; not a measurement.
{"material": "amorphous SiO₂/largely crystalline HfO₂ with an oxide layer of 75% Gd and 25% Li", "family": "dipole layers between amorphous silica and largely crystalline hafnia", "design": {"dopant": "Gd", "codopant": "Li", "share": 25}, "added_cations_1e14_per_cm2": {"Gd": 5.44, "Li": 1.81}, "method": "Learned potentials made this structure. NEP89 quenched the two films, and PET-MAD relaxed them, and then, with every mass set to 25 u, melted the middle of the stack at 5000 K, held it at 3200 K for 4.5 ps, cooled it to 1400 K in 9 ps and then to 100 K, and relaxed it. r²SCAN in VASP at 420 eV (PAW, Γ point, dipole correction) then relaxed it for up to 12 steps, towards 0.12 eV/Å. Atoms tagged 0 stayed where the potentials put them, and those tagged 2 moved as one body. A threshold shift is the vacuum step of a blank, which is the same stack with a layer of HfO₂, less this stack's. The learned potential is poor for open 4f shells, so it melted Y in place of Gd, and only the DFT relaxation tells the two apart. There Gd is trivalent, with its 4f electrons held in the core, so their levels are left out of the gap. Our DFT code has no PAW file of Eu, Gd or Yb with 4f in the core, so VASP calculated these cells. The undoped ones are our DFT code's.", "check_against_measurements": "This method missed its check: for six elements, differences between mean shifts were 0.32 V off, where 0.25 was allowed and predicting no change gives 0.44. That supports a large change's direction, and not its size. The other quantities are unchecked. Measured with Gd alone, in other stacks: about −0.35 V from a cap of unknown dose, though +0.11 V without the gate's silicon overlayer (Caraveo-Frescas et al., Applied Physics Letters, 2012). No measured shift was compared for Li.", "limits": "There is no silicon channel, gate metal or fixed charge, and the layer was put at the interface by hand. The potentials have no explicit long-range electrostatics. PET-MAD's energies favour large dipoles more than r²SCAN's do, so it probably exaggerates differences between layers. The slab's free faces can set its gap. The melt's height is fixed by an assumed volume for each oxide, which the added thickness mostly repeats.", "note": "This is one small glass. Its step scatters from glass to glass by 0.6 to 1.2 V, depending on the layer, so only the mean of many is a prediction. A state's shares are of its weight inside VASP's PAW spheres, and another division would give other shares.", "zero_of_the_shifts": "The blank only adds HfO₂ to HfO₂, which should shift nothing, yet its vacuum step lies 0.26 ± 0.05 V from that of the stack with no layer, for an unknown cause. So the zero of these shifts is unsure by about that much, and those from the blank were mostly more negative than the measured ones.", "threshold_shift_of_all_cells_V": {"mean": -0.629, "standard_error": 0.085, "cells": 126, "mean_from_the_stack_with_no_layer": -0.366}, "r2SCAN": {"vacuum_step_hafnia_less_silica_eV": -0.251, "slab_gap_eV": 4.37, "highest_filled_state_shares": {"O": 0.96, "Si": 0.0, "Hf": 0.03, "Li": 0.0, "Gd": 0.01}, "lowest_empty_state_shares": {"O": 0.34, "Si": 0.18, "Hf": 0.37, "Li": 0.01, "Gd": 0.11}, "threshold_shift_V": -1.603, "largest_force_left_eV_per_angstrom": 0.117, "dopants": {"Gd": {"effective_coordination_number": 5.45, "oxygen_bond_angstrom": 2.291, "share_of_its_oxygens_on_Si": 0.54, "share_of_its_oxygens_on_Hf": 0.57}, "Li": {"effective_coordination_number": 2.79, "oxygen_bond_angstrom": 1.937, "share_of_its_oxygens_on_Si": 0.5, "share_of_its_oxygens_on_Hf": 0.5}}, "Si_O_Si_bridges": 41, "oxygens_on_one_Si": 14, "O_O_bonds": 0}, "structure_from_the_learned_potentials": {"cell_angstrom": [10.5, 10.5, 29.0], "elements": "O O O O O O O O O O Si O O Si O Si O Si Si Si O O Si O Si Si O O O O O O O O O Si Si Si Si O O O O Si Si Si Si O O O O O O Si O Si Si Si O Si Si O O O Si O O O O O O O Hf O O Hf O O O Hf Hf O Hf O Hf Hf Hf Hf O Hf O O Hf O O O Hf Hf Hf O O O O O O O O O O O O Hf Hf O Hf Hf O O O Hf O O Hf O O O O O Hf O O O O O O Hf O O Hf O O O O Hf O Li O O O O Gd O O Gd O Gd Gd O Gd Li O Gd", "tags": "000000101001100110010111001110000001011111110011010100101011101010111111111211222211112211212122112222211112221211221211111121212122122122112222111111111111111111", "positions_angstrom": [[5.554, 1.892, 6.333], [6.562, 4.452, 5.825], [10.26, 9.547, 7.771], [0.335, 1.472, 8.89], [4.855, 10.169, 7.698], [3.696, 0.195, 5.357], [8.169, 3.814, 12.825], [0.95, 10.071, 5.444], [9.878, 8.86, 12.425], [6.982, 8.707, 7.799], [5.445, 3.518, 6.628], [0.994, 8.974, 16.298], [2.677, 0.715, 12.454], [2.313, 3.588, 6.261], [0.058, 5.784, 8.036], [3.524, 7.28, 9.761], [2.051, 6.114, 12.362], [0.138, 5.9, 6.422], [1.889, 1.726, 8.493], [2.406, 6.633, 13.875], [4.656, 7.613, 8.603], [2.042, 7.042, 9.225], [1.035, 0.098, 16.039], [7.522, 3.708, 10.166], [2.177, 0.62, 5.817], [10.296, 10.442, 9.099], [5.82, 4.646, 12.073], [0.233, 1.75, 12.081], [6.502, 2.03, 11.952], [8.821, 9.131, 5.74], [3.919, 3.954, 6.17], [5.776, 3.847, 8.218], [0.394, 7.495, 6.072], [2.238, 0.575, 7.426], [6.264, 9.827, 5.557], [5.217, 8.879, 11.402], [7.304, 8.705, 6.185], [1.799, 1.831, 11.697], [0.59, 6.3, 9.484], [0.055, 4.567, 13.047], [9.034, 9.936, 10.025], [6.492, 5.974, 9.967], [3.672, 8.58, 10.821], [1.259, 4.757, 11.982], [7.601, 5.665, 6.268], [6.919, 4.729, 9.022], [6.05, 0.976, 13.116], [0.968, 6.856, 14.652], [7.612, 5.646, 7.89], [4.024, 5.979, 10.585], [9.173, 5.46, 5.821], [4.897, 1.536, 14.072], [2.057, 3.175, 7.809], [10.387, 9.056, 6.228], [0.861, 9.666, 10.174], [5.102, 0.3, 6.214], [5.512, 5.997, 11.228], [5.566, 8.991, 8.564], [0.76, 4.996, 10.447], [10.038, 8.867, 10.866], [7.011, 3.557, 11.721], [7.103, 7.134, 5.731], [5.741, 7.443, 11.957], [1.957, 2.213, 5.395], [9.126, 4.834, 13.807], [1.336, 4.87, 5.911], [5.951, 9.426, 10.072], [8.718, 6.329, 14.075], [2.227, 3.418, 12.141], [10.085, 7.364, 10.191], [2.439, 1.656, 10.062], [7.354, 0.505, 13.956], [7.047, 0.006, 16.191], [2.362, 0.802, 15.396], [8.34, 7.07, 19.842], [1.343, 7.26, 22.11], [1.699, 3.475, 16.239], [8.443, 4.557, 19.599], [8.342, 5.895, 23.586], [10.093, 4.595, 23.215], [4.845, 2.011, 22.113], [4.845, 5.892, 23.582], [10.121, 5.601, 19.413], [8.276, 1.213, 20.046], [1.212, 2.842, 18.07], [8.384, 8.026, 17.938], [6.591, 9.844, 23.212], [6.595, 4.599, 23.213], [1.561, 4.547, 19.227], [6.444, 0.48, 19.556], [6.591, 8.372, 21.82], [1.325, 7.041, 19.966], [1.342, 2.01, 22.115], [10.236, 6.971, 17.798], [1.341, 8.7, 23.636], [8.34, 0.642, 23.59], [4.979, 2.923, 18.007], [10.165, 0.607, 19.512], [10.09, 9.846, 23.213], [3.094, 3.121, 21.829], [10.093, 3.122, 21.827], [8.34, 8.701, 23.632], [4.846, 3.452, 23.64], [4.953, 1.856, 19.979], [1.37, 9.82, 19.885], [4.839, 7.02, 19.913], [6.825, 4.094, 17.712], [4.839, 0.642, 23.585], [10.093, 8.371, 21.823], [3.092, 8.373, 21.823], [3.159, 2.027, 18.13], [8.342, 7.26, 22.108], [3.151, 5.841, 19.538], [2.983, 5.349, 14.703], [4.842, 7.26, 22.109], [3.094, 4.595, 23.215], [1.346, 1.83, 19.988], [1.343, 5.891, 23.584], [4.81, 9.803, 19.683], [6.697, 5.557, 19.398], [6.984, 9.506, 18.179], [4.751, 4.579, 19.204], [1.238, 8.502, 18.366], [4.646, 3.678, 16.233], [8.343, 3.452, 23.64], [9.724, 9.352, 18.642], [10.09, 5.843, 21.628], [9.753, 2.294, 18.41], [8.343, 2.009, 22.115], [8.305, 1.639, 16.083], [1.342, 3.449, 23.643], [3.085, 0.594, 21.629], [6.226, 1.354, 17.691], [3.093, 5.844, 21.629], [10.088, 0.593, 21.63], [3.072, 0.424, 19.478], [4.842, 8.7, 23.636], [6.59, 0.594, 21.629], [8.599, 3.307, 17.145], [2.983, 9.5, 17.994], [1.34, 0.641, 23.587], [6.594, 5.844, 21.626], [6.595, 3.122, 21.826], [3.091, 9.847, 23.214], [8.282, 8.865, 16.043], [2.509, 10.082, 10.919], [0.838, 0.762, 17.512], [6.656, 6.78, 17.759], [10.217, 4.52, 17.551], [9.168, 3.85, 15.118], [4.856, 8.42, 17.969], [3.25, 7.983, 13.856], [2.803, 6.817, 17.782], [3.254, 3.054, 14.783], [5.275, 9.635, 15.913], [9.834, 8.302, 14.501], [1.357, 5.632, 16.411], [10.381, 0.187, 14.878], [9.328, 1.733, 13.876], [5.87, 5.137, 16.407], [5.345, 10.046, 12.516], [3.691, 10.026, 14.307]]}, "structure_after_r2SCAN": {"cell_angstrom": [10.5, 10.5, 29.0], "elements": "O O O O O O O O O O Si O O Si O Si O Si Si Si O O Si O Si Si O O O O O O O O O Si Si Si Si O O O O Si Si Si Si O O O O O O Si O Si Si Si O Si Si O O O Si O O O O O O O Hf O O Hf O O O Hf Hf O Hf O Hf Hf Hf Hf O Hf O O Hf O O O Hf Hf Hf O O O O O O O O O O O O Hf Hf O Hf Hf O O O Hf O O Hf O O O O O Hf O O O O O O Hf O O Hf O O O O Hf O Li O O O O Gd O O Gd O Gd Gd O Gd Li O Gd", "tags": "000000101001100110010111001110000001011111110011010100101011101010111111111211222211112211212122112222211112221211221211111121212122122122112222111111111111111111", "positions_angstrom": [[5.554, 1.892, 6.333], [6.562, 4.452, 5.825], [10.26, 9.547, 7.771], [0.335, 1.472, 8.89], [4.855, 10.169, 7.698], [3.696, 0.195, 5.357], [8.28, 3.895, 12.698], [0.95, 10.071, 5.444], [9.926, 8.89, 12.358], [6.982, 8.707, 7.799], [5.445, 3.518, 6.628], [1.258, 9.061, 16.096], [2.819, 0.77, 12.398], [2.313, 3.588, 6.261], [0.058, 5.784, 8.036], [3.549, 7.248, 9.773], [2.039, 6.162, 12.172], [0.138, 5.9, 6.422], [1.889, 1.726, 8.493], [2.527, 6.694, 13.645], [4.656, 7.613, 8.603], [2.068, 6.99, 9.236], [1.198, 0.19, 15.869], [7.564, 3.69, 10.106], [2.177, 0.62, 5.817], [10.296, 10.442, 9.099], [5.864, 4.588, 12.044], [0.348, 1.769, 11.976], [6.659, 2.0, 11.904], [8.821, 9.131, 5.74], [3.919, 3.954, 6.17], [5.776, 3.847, 8.218], [0.394, 7.495, 6.072], [2.238, 0.575, 7.426], [6.264, 9.827, 5.557], [5.255, 8.842, 11.412], [7.304, 8.705, 6.185], [1.917, 1.854, 11.631], [0.609, 6.263, 9.478], [0.165, 4.542, 13.046], [9.036, 9.923, 10.004], [6.535, 5.966, 9.982], [3.711, 8.545, 10.822], [1.303, 4.745, 11.91], [7.601, 5.665, 6.268], [6.919, 4.729, 9.022], [6.203, 0.943, 13.062], [1.143, 6.907, 14.497], [7.612, 5.646, 7.89], [4.076, 5.942, 10.576], [9.173, 5.46, 5.821], [5.078, 1.522, 14.029], [2.057, 3.175, 7.809], [10.387, 9.056, 6.228], [0.877, 9.644, 10.127], [5.102, 0.3, 6.214], [5.552, 5.966, 11.243], [5.566, 8.991, 8.564], [0.733, 4.924, 10.394], [10.051, 8.84, 10.809], [7.092, 3.546, 11.669], [7.103, 7.134, 5.731], [5.792, 7.408, 11.968], [1.957, 2.213, 5.395], [9.204, 4.878, 13.729], [1.336, 4.87, 5.911], [5.968, 9.398, 10.07], [8.825, 6.382, 13.96], [2.324, 3.452, 12.069], [10.102, 7.334, 10.165], [2.497, 1.677, 10.013], [7.525, 0.506, 13.895], [7.257, 0.062, 16.065], [2.5, 0.929, 15.24], [8.59, 7.108, 19.641], [1.575, 7.322, 21.863], [1.858, 3.532, 16.002], [8.666, 4.625, 19.264], [8.574, 5.956, 23.339], [10.325, 4.656, 22.968], [5.077, 2.072, 21.866], [5.077, 5.953, 23.335], [10.342, 5.692, 19.171], [8.483, 1.288, 19.78], [1.45, 2.919, 17.855], [8.606, 8.106, 17.795], [6.823, 9.905, 22.965], [6.828, 4.66, 22.966], [1.824, 4.669, 18.904], [6.639, 0.569, 19.338], [6.823, 8.433, 21.573], [1.556, 7.12, 19.734], [1.574, 2.071, 21.867], [10.461, 7.074, 17.588], [1.574, 8.762, 23.388], [8.573, 0.703, 23.342], [5.164, 3.001, 17.769], [10.385, 0.693, 19.292], [10.323, 9.907, 22.966], [3.326, 3.182, 21.582], [10.325, 3.183, 21.58], [8.572, 8.762, 23.385], [5.078, 3.513, 23.392], [5.166, 1.951, 19.748], [1.602, 9.913, 19.671], [5.093, 7.067, 19.708], [6.981, 4.122, 17.536], [5.071, 0.703, 23.338], [10.325, 8.432, 21.576], [3.325, 8.434, 21.576], [3.359, 2.103, 17.892], [8.574, 7.321, 21.861], [3.392, 5.924, 19.325], [3.185, 5.43, 14.423], [5.074, 7.321, 21.861], [3.326, 4.656, 22.968], [1.597, 1.909, 19.762], [1.576, 5.952, 23.336], [5.016, 9.889, 19.489], [6.885, 5.605, 19.172], [7.225, 9.576, 18.047], [4.941, 4.654, 18.972], [1.468, 8.605, 18.177], [4.816, 3.796, 16.025], [8.576, 3.514, 23.392], [9.962, 9.43, 18.446], [10.322, 5.904, 21.38], [10.033, 2.438, 18.298], [8.575, 2.07, 21.868], [8.535, 1.663, 16.081], [1.574, 3.51, 23.396], [3.317, 0.655, 21.381], [6.316, 1.37, 17.456], [3.325, 5.906, 21.382], [10.32, 0.654, 21.383], [3.295, 0.518, 19.256], [5.074, 8.761, 23.389], [6.822, 0.655, 21.382], [8.805, 3.403, 17.08], [3.186, 9.629, 17.765], [1.572, 0.702, 23.34], [6.826, 5.905, 21.378], [6.828, 3.184, 21.579], [3.323, 9.908, 22.966], [8.465, 8.924, 15.93], [2.485, 9.974, 11.042], [0.992, 0.842, 17.336], [6.909, 6.822, 17.568], [10.42, 4.626, 17.322], [9.165, 3.9, 15.032], [5.064, 8.479, 17.781], [3.369, 8.043, 13.55], [3.092, 6.946, 17.594], [3.431, 3.112, 14.538], [5.512, 9.624, 15.769], [9.987, 8.346, 14.419], [1.641, 5.719, 16.269], [10.535, 0.242, 14.731], [9.457, 1.818, 13.799], [6.122, 5.215, 16.177], [5.479, 10.027, 12.491], [3.836, 10.021, 14.319]]}, "run_times": ["melt and quench of 2 cells with the learned potential PET-MAD, 64 runs (162 atoms): 2,185 to 7,418 s each on 4 vCPUs (AMD EPYC, Intel Xeon).", "r²SCAN relaxation in VASP, 126 runs (162 atoms): 1,263 to 5,955 s each on 16 vCPUs (AMD EPYC, Intel Xeon).", "HSE06 single point in VASP, 4 runs (162 atoms): 1,555 to 2,656 s each on 16 vCPUs (AMD EPYC)."]}